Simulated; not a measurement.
{"step": "AlH3Cl* + NiCl* → AlH2Cl* + NiHCl*", "face": "Ni₂Al₃(10-11)", "about": "Part of a network of reactions for the thermal atomic layer deposition of Ni2Al3 on itself. The slab was cut from the crystal at rev-vdW-DF2's lattice (a = 4.023, c = 4.895 Å), and is 8.5 Å thick, with its lowest 56% of atoms held and Al outermost. In rev-vdW-DF2 it had the lowest surface energy of 27 endings of 9 low-index faces that aren't polar, each in its smallest cell, at chemical potentials midway between those of the film's equilibria with its two neighbouring solids. In rev-vdW-DF2's tests of this slab with Cl, CO and an adatom, a finer k-mesh than the energies' moved an energy of adsorption by up to 0.01 eV (0.9%), a wider cell (where the site was the same) by 0.01 eV (0.9%), and more held layers by 0.04 eV (2.9%), where the percentages are of those energies' mean size.", "method": "Plane-wave PAW DFT in our DFT code. rev-vdW-DF2 made the structures and vibrations, from starts that learned potentials proposed, and r²SCAN+rVV10, optB88-vdW and RPBE are single points on those structures. optB88-vdW is close kin to rev-vdW-DF2, so their agreement shows little, and RPBE has no dispersion, so it binds large fragments too weakly. A star marks what is adsorbed. Each fragment is alone in its cell on a clean face, where a film that grows is crowded and rough. Energies are electronic, with no zero-point energy unless they say so. The slab is Al60Ni30, with its lowest 50 atoms held, in a cell of 1.21 nm² by 25 Å, with a dipole correction. Its k-mesh is 2×2 shifted for structures and 3×3 for energies, which are extrapolated from a Gaussian smearing of 0.2 eV. Each energy had a search for lower electronic states. rev-vdW-DF2's also tested for a magnet, and the other methods have spin only where it found one. Wavenumbers are with the slab held still, so by the reduced mass the stretch of a bond to one of its atoms is too low, by up to about half where that atom is much the lighter. Reactants and products are each at their lowest found, and apart, from runs that aren't among those timed here. Atoms count as bonded within 1.22 times the sum of their covalent radii plus 0.1 Å, and hollows of different stacking aren't told apart.", "search": "The learned potential PET-MAD began 18 scans and 40 guesses with the bonds half made, and refined the lowest, which it also tried at 24 other places. Another learned potential climbed from 32 copies of the lowest tops. DFT tried 2 of the lowest paths, and a lower one may exist. Moves between sites and conformers are taken to be faster than the step. One calculator jumped between all these structures, which is the likely cause of any warning on its trajectory's energy.", "known_errors": ["Against 15 barriers of small molecules on Ru, Rh, Ir and NiAl, derived from measurements (three are those of functionals that match molecular beams, one of them RPBE), the mean absolute error was 0.41 eV (46% of the mean size) in rev-vdW-DF2, 0.50 (55%) in r²SCAN+rVV10, 0.35 (39%) in optB88-vdW and 0.16 (18%) in RPBE. On average rev-vdW-DF2 put the 7 from the gas 0.56 eV (77%) too low, the 5 splittings on the surface 0.29 eV (31%) too low and the 3 recombinations 0.28 eV (22%) too high. In rev-vdW-DF2, 29 differences between them of over 0.2 eV (0.87 on average) were 58% off, and 86% had the right sign. So rev-vdW-DF2 missed our pass mark (0.2 eV and 25%, with differences under 50% off and 85% right in sign). RPBE met it. Trends between faces are barely tested. No measured case had a halogen, a precursor or a large ligand, or was on Mo or a silicide.", "In all 26 whole reactions that were checked against tabulated enthalpies (of metal halides, carbonyls and RuO₄), all four methods put the way from the gaseous precursor to the film too far uphill, by a mean 1.6 to 1.9 eV a molecule (47% to 57% of the mean size). Their spread doesn't show this error, and how it's shared among the steps is unknown.", "A random 162 steps were searched again on PET-MAD alone, about three times as hard and from another seed. In rev-vdW-DF2 its top was over 0.1 eV lower (about 14% of a typical barrier) in 24, and that much higher in 11. Only 10 of the lower ones were converged saddles that lead to the products, and those were at most 0.5 eV lower.", "As a test of the program alone, VASP made r²SCAN+rVV10 single points on the same structures for 1099 steps of smaller fragments without spin. Its barriers differed from our DFT code's by a mean 0.004 eV (0.6% of their mean size), and by at most 0.03."], "outcome": "The top is a saddle that was converged on DFT's forces, with a negative curvature along its mode. DFT relaxations from its two sides gave the structures before and after it. Those could stop at 0.05 eV/Å, so either may be a shelf and no true minimum.", "top_above_the_reactants_eV": {"rev-vdW-DF2": 0.57, "r²SCAN+rVV10": 0.63, "optB88-vdW": 0.6, "RPBE": 0.55, "range": "0.08 eV, 14% of their mean size (0.06 eV without RPBE)"}, "reaction_energy_eV": {"rev-vdW-DF2": -0.05, "r²SCAN+rVV10": 0.07, "optB88-vdW": -0.1, "RPBE": 0.08, "range": "0.18 eV, of values near zero (0.17 eV without RPBE)", "signs": "differ"}, "rates": {"about": "By transition-state theory, at kT/h over the highest in free energy of the top and the two sides, with no tunnelling, diffusion or count of equivalent paths. Where two fragments meet, a constant is per site, and is to be multiplied by both coverages. The adsorbate's atoms vibrate harmonically on a rigid slab, with imaginary modes and those under 50 cm⁻¹ raised to that, which understates the entropy of what is loosely bound.", "°C": [200, 300, 400], "forward": {"rev-vdW-DF2_zero_point_change_to_the_top_eV": -0.08, "rev-vdW-DF2_prefactor_over_the_top_at_300_°C_per_s": "7.5e+12", "log10_rate_constant_per_s": {"rev-vdW-DF2": [7.6, 8.6, 9.2], "r²SCAN+rVV10": [7.0, 8.0, 8.8], "optB88-vdW": [7.3, 8.3, 9.0], "RPBE": [7.7, 8.7, 9.3], "range": [0.7, 0.7, 0.5], "range_without_RPBE": [0.6, 0.6, 0.4]}}, "backward": {"rev-vdW-DF2_zero_point_change_to_the_top_eV": -0.02, "rev-vdW-DF2_prefactor_over_the_top_at_300_°C_per_s": "8.0e+12", "log10_rate_constant_per_s": {"rev-vdW-DF2": [6.5, 7.6, 8.4], "r²SCAN+rVV10": [7.1, 8.1, 8.9], "optB88-vdW": [5.7, 6.9, 7.8], "RPBE": [8.0, 8.9, 9.5], "range": [2.3, 2.0, 1.7], "range_without_RPBE": [1.4, 1.2, 1.1]}}}, "in_rev-vdW-DF2": {"apart": {"AlH3Cl*": "Al to 4 Al; H to 1 Al (×3)", "NiCl*": "Ni to 4 Al; Cl to 1 Al", "AlH2Cl*": "Al to 2 Al; Cl to 1 Al; H to 1 Al", "NiHCl*": "Ni to 4 Al; Cl to 1 Al; H to 1 Al"}, "along_the_path": {"before": {"eV_against_the_top_on_the_structures_mesh": -0.22, "parting_Al1–H5_Å": 1.72, "forming_H5–Ni6_Å": 2.44, "bonded": "Al to 4 Al; H to 1 Al (×3); Ni to 4 Al; Cl to 1 Al"}, "top": {"eV_against_the_top_on_the_structures_mesh": 0.0, "parting_Al1–H5_Å": 2.63, "forming_H5–Ni6_Å": 1.69, "bonded": "Al to 4 Al; H to 1 Al (×3); Ni to 4 Al; Cl to 1 Al"}, "after": {"eV_against_the_top_on_the_structures_mesh": -0.05, "parting_Al1–H5_Å": 3.24, "forming_H5–Ni6_Å": 1.62, "bonded": "Al to 3 Al; H to 1 Al (×3); Ni to 4 Al; Cl to 1 Al"}}, "at_the_top": {"bonds_to_the_slab_Å": {"Al1–Al(s)": [2.62, 2.79, 2.79, 3.1], "H3–Al(s)": [1.73], "H4–Al(s)": [1.73], "H5–Al(s)": [1.78], "Ni6–Al(s)": [2.3, 2.4, 2.4, 2.43], "Cl7–Al(s)": [2.32]}, "own_bonds_Å": {"Al1–Cl2": 2.12, "Al1–H3": 1.79, "Al1–H4": 1.79, "H5–Ni6": 1.69, "Ni6–Cl7": 2.31}, "bader_charge_e": "not given, as its basins were doubtful", "work_function_eV": {"clean": 3.87, "with_it": 4.96}, "largest_move_of_a_slab_atom_Å": 0.37, "wavenumbers_cm-1": "74i 45 61 62 117 157 159 164 187 200 267 478 494 511 570 881 1061 1082 1219 1369 1384", "structure_Å": "Al1 0.00 0.00 2.02; Cl2 -0.10 -0.16 4.13; H3 1.73 -0.42 1.78; H4 -1.19 1.32 1.78; H5 1.34 2.25 1.84; Ni6 2.19 3.66 1.45; Cl7 3.23 5.41 2.53; Al(s) -0.87 -1.46 0.02; Al(s) -1.60 1.26 0.11; Al(s) 1.87 -0.81 0.11; Al(s) 1.24 2.08 0.08; Al(s) 3.82 2.79 -0.08; Al(s) 0.65 4.69 -0.08; Al(s) 3.26 5.46 0.21"}}, "run_times": ["a search for a fragment's poses with the learned potential PET-MAD (95 atoms): 236 s on 16 vCPUs (AMD EPYC).", "a search for a step's saddles with the learned potential PET-MAD (97 atoms): 2,747 s on 16 vCPUs (Intel Xeon).", "rev-vdW-DF2 search for a saddle and its ends in our DFT code, with the learned potential PET-MAD choosing the steps (97 atoms): 924 s on 16 vCPUs (Intel Xeon).", "rev-vdW-DF2 relaxation of a slab in our DFT code (90 atoms): 31 s on 16 vCPUs (AMD EPYC).", "rev-vdW-DF2 single point on a slab in our DFT code, with a search for lower electronic states, 3 runs (90 to 97 atoms): 43 to 650 s each on 16 vCPUs (Intel Xeon).", "r²SCAN+rVV10 single point on a slab in our DFT code, with a search for lower electronic states, 2 runs (90 to 97 atoms): 135 to 206 s each on 16 vCPUs (AMD EPYC).", "optB88-vdW single point on a slab in our DFT code, with a search for lower electronic states, 2 runs (90 to 97 atoms): 32 to 84 s each on 16 vCPUs (AMD EPYC, Intel Xeon).", "RPBE single point on a slab in our DFT code, with a search for lower electronic states, 2 runs (90 to 97 atoms): 34 to 42 s each on 16 vCPUs (AMD EPYC).", "searches for saddles and their ends with a learned potential, and not DFT (97 atoms): 27 s on one shared H100.", "rev-vdW-DF2 force constants of an adsorbate by finite differences in our DFT code, 2 runs (97 atoms): 310 to 394 s each on 16 vCPUs (AMD EPYC, Intel Xeon)."]}